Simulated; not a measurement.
{"formula": "AlN", "crystal": "AlN", "space_group": "P6_3mc", "property": "how much a point defect lowers the lattice thermal conductivity", "of": {"defect": "As on Al's site", "site": "2b (0.3333, 0.6667, 0.0017)", "charge": 0, "unpaired_electrons": 0, "guest's_distance_from_that_site_in_r²SCAN_Å": 0.03, "masses_amu": {"As": 74.9, "Al": 27.0}, "1e20_per_cm3_as_percent_of_the_atoms": 0.1}, "series": ["Defects on Al's site in AlN, at a charge of 0, as scatterers of heat", "As on Al's site in AlN, at each charge, as a scatterer of heat", "As on Al's site in different crystals, at a charge of 0, as a scatterer of heat"], "method": {"programs": "VASP 6.6.1 for the forces, phono3py 4.13 for three-phonon scattering and the Boltzmann equation, FourPhonon 1.3 for four-phonon scattering, and our own scripts for the sum over the three lowest branches, isotope scattering (by Tamura's formula), relaxations, force constants and T-matrix", "steps": ["The defect's spin and starting structure were taken from a separate search of ours in VASP, among several structures. By that search's energies in r²SCAN, set against HSE06's band edges, this is its stable charge for Fermi levels from 3.27 to 4.62 eV above the valence-band top, in a gap of 5.6 eV.", "It was relaxed in r²SCAN in supercells of 72 and 192 sites, and from r²SCAN's structure in HSE06 and in PBEsol in 72, each at that method's own lattice constants. Since one k-point can distort a defect in the small supercell, r²SCAN relaxed it there with 3 symmetric ones, and the force that one alone then leaves was taken out of the other two methods' relaxations. Its distances and stretching constants are given for the large supercell in r²SCAN, and for the small one in the other two.", "In each of those, force constants were calculated for the guest and its first neighbours, and for any far-moved or spin-bearing atoms and their neighbours, by moves of ±0.02 Å, with symmetry used for equivalent atoms. In r²SCAN's small supercell that was done for the nearest 19 atoms, out to about the second neighbours, and every method takes the outer ones' part from there. HSE06 and PBEsol take the change from the small supercell to the large one from r²SCAN. Further out, to about 9 Å, the change in the force constants comes from the defect's strain and the pure crystal's third-order constants.", "Each phonon's rate of scattering is the T-matrix's, which holds to all orders for one defect in an endless crystal (after Mingo and others, 2010). It's averaged over the defect's orientations, multiplied by the concentration, and added to the phonon's other rates. A rate that is given for a frequency is a weighted mean over the phonons within about 12% of it, each scaled to it as the fourth power (or within about 20% and as the square, for the pure crystal's). So near a sharp resonance it can be far from the rate at that very frequency. Mass and bonds interfere, so their separate parts don't add up to the whole. A resonance here is a frequency at which one scattering channel's phase shift rises through an odd multiple of π/2, where that channel scatters as strongly as it can. It may be sharp or very broad, and is counted only if the shift goes on by at least 0.1π before it falls back. The shifts are found with the crystal's spectrum smoothed over about 0.2% of its highest frequency, so a resonance that needs a sharper feature of that spectrum, such as a flat band's edge, isn't counted. In 200 tests on coarser grids of frequencies and wavevectors, 96% gave the same result within 3%. In the others the lowest resonance moved by up to 60%, or was found on only one grid.", "The pure crystal was relaxed in each method, at 0 K and with no thermal expansion. HSE06's was relaxed in r²SCAN with the hybrid's change in the forces and stress added, as found in a supercell of 72 atoms.", "Its harmonic force constants come from moving each atom by ±0.02 Å, in r²SCAN in a supercell of 192 atoms. HSE06's and PBEsol's are those, plus the method's own difference from r²SCAN in 72 atoms. Each supercell has one k-point, away from Γ, and a cutoff of 420 eV. The dipoles' long-range part has VASP's Born charges in PBEsol, and the electronic permittivity in r²SCAN from our DFT code. It's multiplied by 1.01 in HSE06 and 0.92 in PBEsol, as fitted to their distant force constants.", "Its third- and fourth-order constants were fitted to the forces in small, randomly shaken supercells, in r²SCAN and in PBEsol. HSE06 has no fit of its own. It takes r²SCAN's, with the third order multiplied by 0.99, the ratio of the two methods' cubic forces in one shaken supercell.", "The conductivity is the lattice's alone, with three-phonon, four-phonon and natural isotope scattering, and is a mean over directions unless one is named. Relaxation times were summed over a mesh of 10,625 wavevectors, except in the three lowest branches, which our own script summed over 6,000 distinct ones that crowd towards Γ. There the three- and four-phonon rates are interpolated, with the three-phonon ones near Γ calculated on meshes two and four times as fine. For longer waves than were calculated, both are taken to fall as the square of the frequency. What the full solution of the Boltzmann equation adds to the relaxation times' result was taken from a mesh of 2,025 wavevectors, and the tunnelling between branches was added."], "known_error": "This method missed our pass mark against measurements at 300 K. For 11 impurities that give few free carriers, r²SCAN's added thermal resistivity is typically off by a factor of 1.6, either way, where the mark was 1.5. The worst three are off by 2.5 to 3, and the conductivity itself typically by 22%. Of 21 pairs of their samples that differ clearly, 15 are in the right order. A twelfth impurity gave no result. The change in the force constants is cut off beyond the nearest atoms, in every method alike. Against r²SCAN's own forces for a frozen sound wave, on ten dopants, that put the bonds' part of the scattering off by about 10% in the middle of the acoustic band, and by a typical factor of 1.5 (2.7 at worst) at the lowest frequencies tested, either way. Against published calculations of 12 defects, r²SCAN's added resistivity is within 40% for nine. For three shallow dopants it's about two to four times smaller than theirs, which we haven't explained."}, "results": {"r²SCAN": {"mean_conductivity_at_300_K_W_per_m_K": {"pure": 339, "1e17 per cm³": 337, "1e18 per cm³": 321, "1e19 per cm³": 250, "1e20 per cm³": 113, "1e21 per cm³": 33.4}, "defects_per_cm3_that_lower_it_by": {"a tenth": 2.3e+18, "half": 3.9e+19}, "with_1e20_defects_per_cm3": {"fall_at_300_K_percent": 67, "added_thermal_resistivity_at_300_K_m_K_per_kW": 5.9, "conductivity_at_300_K_with_part_of_the_scattering_W_per_m_K": {"the change of mass alone": 178, "the change of the bonds alone": 146}, "other_conductivities_W_per_m_K": {"across c, at 300 K": {"pure": 347, "with_defects": 114}, "along c, at 300 K": {"pure": 324, "with_defects": 111}, "at 200 K": {"pure": 724, "with_defects": 150}, "at 400 K": {"pure": 219, "with_defects": 93.0}, "at 600 K": {"pure": 129, "with_defects": 69.4}, "with boundaries that limit free paths to 20 nm, at 300 K": {"pure": 36.8, "with_defects": 26.9}, "with boundaries that limit free paths to 100 nm, at 300 K": {"pure": 103, "with_defects": 51.5}, "with boundaries that limit free paths to 1000 nm, at 300 K": {"pure": 227, "with_defects": 75.7}}, "below_which_half_of_the_heat_is_carried_by_relaxation_times_at_300_K": {"frequency_THz": {"pure": 5.4}, "free_path_nm": {"pure": 280}}, "mean_scattering_rates_of_phonons_at_300_K_per_ns": {"2 THz": {"by_the_defects": 3.5, "by_their_mass_alone": 0.43, "by_their_bonds_alone": 1.8, "in_the_pure_crystal": 3.2}, "3 THz": {"by_the_defects": 90, "by_their_mass_alone": 2.9, "by_their_bonds_alone": 14, "in_the_pure_crystal": 7.0}, "4 THz": {"by_the_defects": 290, "by_their_mass_alone": 15, "by_their_bonds_alone": 110, "in_the_pure_crystal": 13}, "6 THz": {"by_the_defects": 130, "by_their_mass_alone": 170, "by_their_bonds_alone": 130, "in_the_pure_crystal": 32}, "8 THz": {"by_the_defects": 110, "by_their_mass_alone": 60, "by_their_bonds_alone": 97, "in_the_pure_crystal": 63}, "12 THz": {"by_the_defects": 130, "by_their_mass_alone": 56, "by_their_bonds_alone": 100, "in_the_pure_crystal": 150}}}, "lowest_resonance": {"frequency_THz": 3.6}, "the_guest's_neighbours": [{"to": "3 N", "distance_Å": 1.94, "stretching_constant_eV_per_Å2": 8.6}, {"to": "1 N", "distance_Å": 2.66, "stretching_constant_eV_per_Å2": 0.7}], "Al's_neighbours_in_the_pure_crystal": [{"to": "3 N", "distance_Å": 1.89, "stretching_constant_eV_per_Å2": 9.0}, {"to": "1 N", "distance_Å": 1.9, "stretching_constant_eV_per_Å2": 8.2}], "principal_stiffnesses_against_moving_that_atom_alone_eV_per_Å2": {"As": [16.3, 16.3, 21.0], "Al in the pure crystal": [20.8, 23.0, 23.0]}}, "HSE06": {"mean_conductivity_at_300_K_W_per_m_K": {"pure": 334, "1e17 per cm³": 332, "1e18 per cm³": 317, "1e19 per cm³": 247, "1e20 per cm³": 112, "1e21 per cm³": 32.7}, "defects_per_cm3_that_lower_it_by": {"a tenth": 2.3e+18, "half": 4e+19}, "with_1e20_defects_per_cm3": {"fall_at_300_K_percent": 66, "added_thermal_resistivity_at_300_K_m_K_per_kW": 5.9, "conductivity_at_300_K_with_part_of_the_scattering_W_per_m_K": {"the change of mass alone": 177, "the change of the bonds alone": 143}, "other_conductivities_W_per_m_K": {"across c, at 300 K": {"pure": 342, "with_defects": 113}, "along c, at 300 K": {"pure": 320, "with_defects": 111}, "at 200 K": {"pure": 712, "with_defects": 148}, "at 400 K": {"pure": 216, "with_defects": 92.3}, "at 600 K": {"pure": 127, "with_defects": 68.8}, "with boundaries that limit free paths to 20 nm, at 300 K": {"pure": 36.8, "with_defects": 27.0}, "with boundaries that limit free paths to 100 nm, at 300 K": {"pure": 102, "with_defects": 51.9}, "with boundaries that limit free paths to 1000 nm, at 300 K": {"pure": 224, "with_defects": 75.7}}, "below_which_half_of_the_heat_is_carried_by_relaxation_times_at_300_K": {"frequency_THz": {"pure": 5.3}, "free_path_nm": {"pure": 280}}, "mean_scattering_rates_of_phonons_at_300_K_per_ns": {"2 THz": {"by_the_defects": 4.2, "by_their_mass_alone": 0.44, "by_their_bonds_alone": 2.1, "in_the_pure_crystal": 3.3}, "3 THz": {"by_the_defects": 130, "by_their_mass_alone": 2.9, "by_their_bonds_alone": 19, "in_the_pure_crystal": 7.1}, "4 THz": {"by_the_defects": 250, "by_their_mass_alone": 15, "by_their_bonds_alone": 140, "in_the_pure_crystal": 14}, "6 THz": {"by_the_defects": 120, "by_their_mass_alone": 170, "by_their_bonds_alone": 120, "in_the_pure_crystal": 32}, "8 THz": {"by_the_defects": 110, "by_their_mass_alone": 60, "by_their_bonds_alone": 99, "in_the_pure_crystal": 65}, "12 THz": {"by_the_defects": 130, "by_their_mass_alone": 56, "by_their_bonds_alone": 98, "in_the_pure_crystal": 150}}}, "lowest_resonance": {"frequency_THz": 3.5}, "the_guest's_neighbours": [{"to": "3 N", "distance_Å": 1.92, "stretching_constant_eV_per_Å2": 10.0}, {"to": "1 N", "distance_Å": 2.69, "stretching_constant_eV_per_Å2": 0.6}], "Al's_neighbours_in_the_pure_crystal": [{"to": "3 N", "distance_Å": 1.89, "stretching_constant_eV_per_Å2": 8.8}, {"to": "1 N", "distance_Å": 1.9, "stretching_constant_eV_per_Å2": 7.9}], "principal_stiffnesses_against_moving_that_atom_alone_eV_per_Å2": {"As": [17.9, 17.9, 22.1], "Al in the pure crystal": [20.6, 22.8, 22.8]}}, "PBEsol": {"mean_conductivity_at_300_K_W_per_m_K": {"pure": 308, "1e17 per cm³": 306, "1e18 per cm³": 292, "1e19 per cm³": 226, "1e20 per cm³": 102, "1e21 per cm³": 29.3}, "defects_per_cm3_that_lower_it_by": {"a tenth": 2.2e+18, "half": 3.8e+19}, "with_1e20_defects_per_cm3": {"fall_at_300_K_percent": 67, "added_thermal_resistivity_at_300_K_m_K_per_kW": 6.6, "conductivity_at_300_K_with_part_of_the_scattering_W_per_m_K": {"the change of mass alone": 163, "the change of the bonds alone": 129}, "other_conductivities_W_per_m_K": {"across c, at 300 K": {"pure": 314, "with_defects": 102}, "along c, at 300 K": {"pure": 297, "with_defects": 101}, "at 200 K": {"pure": 644, "with_defects": 131}, "at 400 K": {"pure": 201, "with_defects": 84.3}, "at 600 K": {"pure": 118, "with_defects": 63.2}, "with boundaries that limit free paths to 20 nm, at 300 K": {"pure": 35.5, "with_defects": 26.0}, "with boundaries that limit free paths to 100 nm, at 300 K": {"pure": 97.6, "with_defects": 49.4}, "with boundaries that limit free paths to 1000 nm, at 300 K": {"pure": 211, "with_defects": 71.1}}, "below_which_half_of_the_heat_is_carried_by_relaxation_times_at_300_K": {"frequency_THz": {"pure": 5.2}, "free_path_nm": {"pure": 260}}, "mean_scattering_rates_of_phonons_at_300_K_per_ns": {"2 THz": {"by_the_defects": 5.9, "by_their_mass_alone": 0.51, "by_their_bonds_alone": 2.8, "in_the_pure_crystal": 3.7}, "3 THz": {"by_the_defects": 260, "by_their_mass_alone": 3.6, "by_their_bonds_alone": 27, "in_the_pure_crystal": 7.8}, "4 THz": {"by_the_defects": 160, "by_their_mass_alone": 20, "by_their_bonds_alone": 200, "in_the_pure_crystal": 15}, "6 THz": {"by_the_defects": 130, "by_their_mass_alone": 150, "by_their_bonds_alone": 100, "in_the_pure_crystal": 36}, "8 THz": {"by_the_defects": 110, "by_their_mass_alone": 60, "by_their_bonds_alone": 94, "in_the_pure_crystal": 70}, "12 THz": {"by_the_defects": 120, "by_their_mass_alone": 51, "by_their_bonds_alone": 100, "in_the_pure_crystal": 180}}}, "lowest_resonance": {"frequency_THz": 3.3}, "the_guest's_neighbours": [{"to": "3 N", "distance_Å": 1.95, "stretching_constant_eV_per_Å2": 8.3}, {"to": "1 N", "distance_Å": 2.63, "stretching_constant_eV_per_Å2": 0.4}], "Al's_neighbours_in_the_pure_crystal": [{"to": "3 N", "distance_Å": 1.89, "stretching_constant_eV_per_Å2": 8.8}, {"to": "1 N", "distance_Å": 1.9, "stretching_constant_eV_per_Å2": 7.9}], "principal_stiffnesses_against_moving_that_atom_alone_eV_per_Å2": {"As": [15.3, 15.3, 18.8], "Al in the pure crystal": [19.6, 21.8, 21.8]}}}, "agreement": "At 300 K, 1e20 of these defects per cm³ lower the mean conductivity by 67% in r²SCAN, 66% in HSE06 and 67% in PBEsol. So the methods agree closely on the added resistivity, whose largest value is 1.12 times the smallest. Beside that of the Al that it replaces, the guest's mean stiffness is 20% lower in r²SCAN, 13% lower in HSE06 and 22% lower in PBEsol. In r²SCAN the changes of mass and of the bonds scatter about equally; in HSE06 and PBEsol the change of the bonds alone scatters more than that of mass. The lowest resonance is at 3.6 THz in r²SCAN, 3.5 THz in HSE06 and 3.3 THz in PBEsol.", "structure": {"host": {"cell_in_Å": {"r²SCAN": {"a": 3.105, "c": 4.976}, "HSE06": {"a": 3.104, "c": 4.975}, "PBEsol": {"a": 3.113, "c": 4.982}}, "sites_in_r²SCAN": [["Al", "2b", 0.3333, 0.6667, 0.0017], ["N", "2b", 0.3333, 0.6667, 0.3833]], "starting_structure": "a measured one from the Crystallography Open Database"}, "the_guest's_place_in_r²SCAN_as_fractions_of_the_cell": [0.334, 0.667, 0.008], "nearby_atoms_in_r²SCAN_in_Å_from_the_guest_with_x_along_a_and_y_in_the_plane_of_a_and_b": [["As", 0.0, 0.0, 0.0], ["N", 1.56, -0.9, -0.73], ["N", 0.0, 1.8, -0.73], ["N", -1.55, -0.9, -0.73], ["N", 0.0, 0.0, 2.66], ["Al", -1.56, 2.69, -0.03], ["Al", 1.55, -2.7, -0.03], ["Al", 3.11, 0.01, -0.03], ["Al", 1.56, 2.69, -0.03], ["Al", -3.11, 0.01, -0.03], ["Al", -1.55, -2.7, -0.03], ["Al", 1.58, -0.91, 2.6], ["Al", 0.0, 1.82, 2.6], ["Al", -1.58, -0.91, 2.6], ["Al", 1.55, -0.9, -2.63], ["N", 0.0, 0.0, -3.18], ["Al", 0.0, 1.79, -2.63], ["Al", -1.55, -0.9, -2.63]]}, "notes": {"on all the methods": ["These values are for this defect alone, spread at random, with no clusters or precipitates. The higher concentrations may be far more than the crystal can dissolve.", "Spin–orbit coupling is left out.", "In r²SCAN, the added resistivity at 1e20 per cm³ changes by 2.1% without the finest mesh of wavevectors, by relaxation times, and by 2.1% if the second neighbours' own force constants come from the strain alone.", "The pure crystal's own force constants and scattering rates were calculated once beforehand, in 203 core-hours, which the runs below leave out."]}, "run_times": ["r²SCAN relaxation in VASP, 2 runs (72 to 192 atoms): 713 to 1,449 s each on 32 vCPUs (AMD EPYC).", "r²SCAN relaxation in VASP (72 atoms): 99 s on 16 vCPUs (AMD EPYC).", "r²SCAN force constants in VASP (72 atoms): 1,971 s on 16 vCPUs (AMD EPYC).", "the change in the force constants, and the supercell's stability, 4 runs: 2 to 3 s each on 4 vCPUs (AMD EPYC, Intel Xeon).", "r²SCAN force constants in VASP, 3 runs (192 atoms): 956 to 2,804 s each on 32 vCPUs (AMD EPYC).", "the T-matrix, and the Boltzmann equation in phono3py, 3 runs: 244 to 261 s each on 16 vCPUs (AMD EPYC, Intel Xeon).", "the scattering's phase shifts, for any resonances, 3 runs: 54 to 94 s each on 16 vCPUs (AMD EPYC, Intel Xeon).", "HSE06 relaxation in VASP (72 atoms): 284 s on 16 vCPUs (Intel Xeon).", "HSE06 force constants in VASP (72 atoms): 2,671 s on 16 vCPUs (AMD EPYC).", "PBEsol relaxation in VASP (72 atoms): 93 s on 16 vCPUs (AMD EPYC).", "PBEsol force constants in VASP (72 atoms): 637 s on 16 vCPUs (AMD EPYC)."]}